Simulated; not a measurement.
{"formula": "MgZnTe2", "space_group": "P-4m2", "property": "point defect", "of": {"defect": "Li on Zn's site"}, "method": {"name": "HSE06 supercell at one k-point, with the atoms held where r²SCAN+rVV10 left them after a search in PBEsol, and corrected for its size", "program": "VASP 6.6.1, with our DFT code for the band gap and the permittivities, and pydefect 0.10.1 for the correction", "known_error": "Only two deep acceptors' levels were checked, which were 0.06 and 0.13 eV deeper than measured; it binds localised holes less deeply than our study in r²SCAN, by up to 2 eV in the widest gaps."}, "notes": ["Charges from +1 to −1 were calculated, in a supercell of 48 atoms whose images lie 11.7 Å apart. There, at one mean-value k-point, away from Γ, VASP relaxed nine defect structures with PBEsol, and then, with r²SCAN+rVV10, the best at each charge that the defect held. A relaxation stops, often at its first step in the second functional, once it is predicted to gain under 4 meV more in the first or 8 meV in the second, and that gain is counted. One that runs out of steps may have up to 50 meV left. The size correction (after Kumagai and Oba) uses a static permittivity of 8.6 to 8.8 by axis.", "Only the nearest neighbours are listed, so longer bonds may be left out.", "The remaining notes are on the crystal's structure and ground state.", "The gap in r²SCAN+rVV10 is typically 20 to 30% too narrow, by our tests.", "With spin–orbit coupling a gap in r²SCAN+rVV10 is usually too narrow, so it needn't be nearer the real one than the gap without."], "caution": "Some of these results are doubtful; see the notes after them.", "values": {"host_band_gap_eV": 2.54, "stable_charges": [0, -1], "further_charges_may_be_stable": true, "transition_levels": [{"charges": "0/-1", "above_valence_band_eV": 0.1, "below_conduction_band_eV": 2.44, "kind": "shallow acceptor"}]}, "structure": {"cell": {"a": 4.409, "c": 6.319}, "sites": [["Mg", "1a", 0, 0, 0], ["Zn", "1c", 0.5, 0.5, 0.5], ["Te", "2g", 0, 0.5, 0.2651]], "relaxed_in": "r²SCAN+rVV10", "starting_structure": "a calculated one, made by putting other elements into a structure from the Materials Project or the Crystallography Open Database and relaxing it with the learned potential PET-OMat"}, "ground_state": {"method": "r²SCAN+rVV10", "program": "our DFT code", "energy_above_hull_meV_per_atom": 21, "magnetic_order": "none"}, "notes_on_the_results": {"notes": ["VASP then ran HSE06 on three of the defect's structures and on the perfect cell, with the atoms held. Those are the states that were stable in r²SCAN or might become so, and the hybrid hasn't tested any other charge. The valence-band top is the perfect cell's highest level, moved by r²SCAN's step from its k-point to the true top, and the gap of 2.5 eV is HSE06's by our DFT code. These values leave out spin–orbit coupling, which narrows the ground state's gap by 0.26 eV.", "As the Fermi level rises through the gap, the defect's charge goes from 0 to −1. (0/−1) is shallow: no deeper state of its hole was found, and a hydrogen-like model with a calculated band mass of 0.59 free-electron masses binds it by roughly 0.1 eV. No positive state was found to be stable in the gap (but no starting structure put a second hole into the first one's distortion).", "Counting from the valence-band top, the study from r²SCAN+rVV10's energies, in the same gap, has (0/−1) at 0.26 eV. That study's energy at a charge of 0 isn't plain r²SCAN's, whose self-interaction tends to spread a carrier. The trapped hole's energy is taken from its orbital, as calculated in the same structure without that carrier.", "At a charge of −1, it has 4 Te at 2.70 to 2.72 Å, where Zn had 4 Te at 2.66 Å.", "These further numbers aren't settled. Another state at a charge of 0 isn't counted, since a carrier has a wide orbital, which in so small a cell gains too much by exchange with itself. If it is counted, then by HSE06's own states, at 0 and −1, (0/−1) lies 0.14 eV above the valence-band top. The energy of so spread a hole depends on the cell. At its one k-point, the perfect crystal's highest filled level lies 0.27 eV below the valence-band top, and the hole gains up to 0.09 eV by exchange with itself.", "A shallow level's depth isn't the hybrid's own, since the model takes its mass and permittivity from the study in r²SCAN. HSE06 often makes so wide a gap too narrow, by a few tenths of an eV or, in the widest, by over 2 eV, so levels may lie further from one edge or both than is given, and one just inside the true gap may be missed.", "The remaining notes are on the crystal's structure and ground state.", "Another structure of this formula, one from Alexandria in space group I-42d, lies 6 meV per atom below the crystal."]}, "run_times": {"this_property": ["Our DFT code, r²SCAN single point, 2 runs (4 atoms): 5 s (72 k-points) and 7 s (294 k-points) on 4 vCPUs (AMD EPYC).", "Our DFT code, r²SCAN single point with band energies, 2 runs (4 atoms, 72 k-points): 5 s (bands at 10 k-points) and 9 s (bands at 63 k-points) on 4 vCPUs (AMD EPYC).", "Our DFT code, HSE06 single point with band energies (4 atoms, 72 k-points, bands at 2 k-points): 29 s on 16 vCPUs (AMD EPYC).", "Our DFT code, r²SCAN single point with band energies (4 atoms, 245 k-points, bands at 4 k-points): 4 s on 4 vCPUs (Intel Xeon 6975P-C).", "Our DFT code, r²SCAN DFPT Γ-point phonons, permittivity and Born charges with their ground state (4 atoms, 108 k-points, 256-point k-mesh for the density and further k-points of its own for the field's response): 42 s on 4 vCPUs (Intel Xeon 6975P-C).", "pydefect, finite-size charge corrections, 15 runs: 2 to 4 s each on 4 vCPUs, summing to 41 s.", "Its runs, timed or not, include those on the perfect crystal, and the semilocal search for the defect's structures."]}}